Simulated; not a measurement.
{"material": "Cmcm Zr₃AlN(001) on I4/mcm Ta₂Ni(211)", "family": "joints between two conductors", "design": {"substrate": "Ta2Ni", "film": "Zr3AlN", "fit": 1}, "method": "One abrupt interface between two stoichiometric slabs in vacuum, at 0 K, with the film strained to the substrate. Indices are on the axes of each space group's standard setting. Each crystal was relaxed beforehand in r²SCAN+rVV10 in VASP. The learned potential PET-MAD ranked its faces and endings, and with D3 chose the arrangement, and but for magnetic metals and some other magnets set the film's thinning and inner displacements and each slab's far face, which DFT holds as they are. r²SCAN+rVV10 in our DFT code (PAW, 480 eV, dipole correction) relaxed up to 6 Å on each side of the interface, and the same atoms of each slab alone, for up to three pairs of endings. The values are those of the pair with the highest work of separation less the cost of its two cuts, which is the potential's less what the bare slabs gain in DFT.", "check_against_measurements": {"summary": "The works were compared with published values for 30 pairs. The 6 pairs of solid elements, whose values rest on estimated surface energies, were 0.27 J/m² off (root mean square), but the 24 of a metal on a carbide, nitride or boride, mostly measured as liquid drops and then raised by 28% (the median by which the solid metals' calculated surface energies exceed their liquids' measured surface tensions), were 1.3 J/m² too high on average, and their differences hardly beat predicting none (1.15 against 1.26 J/m²). The work functions of 41 faces, nearly all of elements, were 0.31 eV off, and 0.11 eV too low on average. Works between other compounds, and the distance, are unchecked. About a fifth of the library was added after this comparison: most of its magnets, ordered alloys and semimetals, every crystal of over 24 atoms, and those with Pr, Nd or a noble gas.", "properties": {"work of separation": {"bar": "missed, with an error in a change of 1.18 J/m², against a bar of 0.45 and 1.44 for predicting no change", "least_change_taken_as_resolved": "1.45 J/m²"}, "contact potential": {"bar": "missed, with an error in a change of 0.41 eV, against a bar of 0.30 and 0.82 for predicting no change", "least_change_taken_as_resolved": "0.45 eV"}}}, "warnings": ["Nothing tests how far the two crystals would react in time, or whether this interface could be grown. Other faces, endings or oxygen contents can give very different values."], "caution": "Some of these results are doubtful; see the notes after them.", "substrate": {"formula": "Ta2Ni", "space_group": "I4/mcm", "lattice_lengths_A": [6.167, 6.167, 4.831], "face": "(211)", "cells_in_the_ending": 1, "outer_planes_before_relaxing": "Ni, TaNi at 1.3 Å, Ta₂ at 1.8 Å, TaNi at 2.3 Å", "on_the_relaxed_bare_face": "each element's outermost atom lies at a depth of 0.0 Å for Ni and 1.4 Å for Ta", "bare_work_function_eV": 4.32}, "film": {"formula": "Zr3AlN", "space_group": "Cmcm", "lattice_lengths_A": [3.361, 11.527, 8.983], "face": "(001)", "cells_in_the_ending": 1, "outer_planes_before_relaxing": "ZrAl, Zr at 1.9 Å, N at 2.2 Å, Zr at 2.6 Å", "on_the_relaxed_bare_face": "each element's outermost atom lies at a depth of 0.0 Å for Al, 0.3 Å for Zr and 2.4 Å for N", "note": "The lattice lengths are the unstrained crystal's, and the bare levels the strained film's.", "bare_work_function_eV": 4.04}, "fit": "4 cells of Zr₃AlN(001) on 2 of Ta₂Ni(211), with [310] along [01-1], in 76.7 Å² and 120 atoms; the film is strained by +3.8% and −4.7% in the plane and +0.1% along its normal", "values": {"work_of_separation_J_per_m2": 4.39, "shortest_distance_across_A": 2.34, "contact_potential_eV": -0.29}, "standard_errors": {"work_of_separation_J_per_m2": 0.13, "contact_potential_eV": 0.25, "shortest_distance_across_A": 0.11}, "definitions": {"work_of_separation_J_per_m2": "The energy to part the interface into two relaxed slabs, with the film still strained.", "shortest_distance_across_A": "The shortest distance between an atom of the substrate and one of the film.", "contact_potential_eV": "The film's work function less the substrate's, on the bare faces that join.", "standard_errors": "Rough allowances for tied endings, a field in a slab, charge in r²SCAN's bands or a semimetal's gap on the k-mesh. They aren't statistical, and leave out the method's own error."}, "search": ["the learned potential PET-MAD, with D3's dispersion, relaxed 96 placings of 6 pairs of endings, and has a work of separation of 4.53 J/m² for this one", "Ta₂Ni ends, before relaxing and in one cell of its face, in Ni, TaNi at 1.3 Å, Ta₂ at 1.8 Å, TaNi at 2.3 Å", "Zr₃AlN ends, before relaxing and in one cell of its face, in ZrAl, Zr at 1.9 Å, N at 2.2 Å, Zr at 2.6 Å"], "other_endings": ["in the same DFT with Ta₂Ni ending in TaNi, Ta₂ at 0.6 Å, TaNi at 1.1 Å, TaNi at 2.5 Å, which ranks 0.07 J/m² behind: contact potential −0.52 eV and work of separation 4.12 J/m², with a bare work function of 4.56 eV for Ta₂Ni and Zr–Ni nearest across (its joined cell's furthest atom, of Al, moved 0.35 Å)", "in the same DFT with Ta₂Ni ending in Ta, Ta₂ at 0.4 Å, TaNi at 0.9 Å, TaNi at 2.3 Å and Zr₃AlN ending in Zr, N at 0.4 Å, Zr at 0.8 Å, ZrAl at 2.6 Å, which ranks 0.10 J/m² behind: contact potential −0.80 eV and work of separation 4.30 J/m², with a bare work function of 4.29 eV for Ta₂Ni, a bare work function of 3.50 eV for Zr₃AlN and N–Ta nearest across (its joined cell's furthest atom, of Ta, moved 0.44 Å)", "another pair of endings ties with the first, in this ranking or in the potential's alone, so its values could have come first"], "bonding": "shortest distance across 2.34 Å (Al–Ni, the film's atom first); contacts within 1.17 times their covalent radii and 0.7 Å of both atoms' shortest: Al–Ni 10.4 per nm² at 2.34–2.56 Å, Zr–Ni 13.0 per nm² at 2.50–2.94 Å, Al–Ta 13.0 per nm² at 2.61–3.13 Å, Zr–Ta 9.1 per nm² at 2.96–3.43 Å", "structure": {"cell_A": [[-1.473, 7.694, 0.0], [-9.97, 0.0, 0.0], [0.0, 0.0, 38.4]], "symbols": "Ta Ta Ta Ta Ni Ni Ta Ta Ta Ta Ni Ni Ta Ta Ta Ta Ni Ni Ta Ta Ta Ta Ni Ni Ta Ta Ta Ta Ni Ni Ta Ta Ta Ta Ni Ni Ta Ta Ta Ta Ni Ni Ta Ta Ta Ta Ni Ni Ta Ta Ta Ta Ni Ni Ta Ta Ta Ta Ni Ni Zr N Zr Zr Al Zr N Zr Zr Al Zr N Zr Zr Al Zr N Zr Zr Al Zr N Zr Zr Al Zr N Zr Zr Al Zr N Zr Zr Al Zr N Zr Zr Al Zr N Zr Zr Al Zr N Zr Zr Al Zr N Zr Zr Al Zr N Zr Zr Al", "substrate_atoms": 60, "positions_from_the_learned_potential_A": [[-3.36, 4.65, 7.35], [-6.08, 6.72, 7.64], [-3.27, 1.67, 7.69], [-0.94, 3.61, 7.97], [-3.58, 7.12, 8.02], [-4.69, 5.39, 9.34], [-0.77, 1.22, 9.42], [-3.35, 3.17, 9.87], [-2.2, 5.83, 9.95], [-3.34, 0.11, 10.27], [-0.87, 3.63, 10.5], [-2.04, 1.87, 11.67], [-4.58, 5.42, 11.92], [-2.21, 7.38, 12.21], [-4.55, 2.33, 12.32], [-2.17, 4.3, 12.65], [-3.23, 0.14, 12.87], [-5.89, 6.08, 14.07], [-1.96, 1.91, 14.28], [-4.57, 3.87, 14.61], [-3.4, 6.52, 14.64], [-4.51, 0.81, 15.06], [-2.08, 4.32, 15.21], [-3.21, 2.58, 16.56], [-5.83, 6.11, 16.67], [-1.94, 0.33, 16.86], [-0.72, 3.11, 17.0], [-3.36, 5.07, 17.21], [-4.31, 0.79, 17.76], [-2.08, 6.93, 18.76], [-8.35, 4.65, 7.35], [-11.07, 6.72, 7.64], [-8.26, 1.67, 7.69], [-5.92, 3.61, 7.97], [-8.56, 7.12, 8.02], [-9.67, 5.39, 9.34], [-5.76, 1.22, 9.42], [-8.34, 3.17, 9.87], [-7.19, 5.83, 9.95], [-8.33, 0.11, 10.27], [-5.85, 3.63, 10.5], [-7.03, 1.87, 11.67], [-9.57, 5.42, 11.92], [-7.19, 7.38, 12.21], [-9.54, 2.33, 12.32], [-7.15, 4.3, 12.65], [-8.21, 0.14, 12.87], [-10.86, 6.08, 14.04], [-6.93, 1.92, 14.28], [-9.52, 3.89, 14.59], [-8.36, 6.54, 14.71], [-9.49, 0.84, 15.02], [-7.07, 4.33, 15.28], [-8.22, 2.59, 16.51], [-10.78, 6.14, 16.59], [-6.89, 0.37, 16.94], [-5.74, 2.94, 16.99], [-8.48, 4.99, 17.45], [-9.45, 0.91, 17.64], [-7.17, 6.62, 18.95], [-6.14, 6.77, 31.05], [-5.41, 1.17, 30.8], [-6.08, 3.4, 30.35], [-4.21, 6.56, 28.48], [-6.79, 5.55, 28.54], [-6.03, 3.46, 26.65], [-5.34, 1.28, 26.26], [-6.12, 6.8, 25.87], [-7.96, 3.71, 24.03], [-5.36, 4.7, 24.04], [-6.16, 6.79, 22.16], [-5.35, 1.31, 21.93], [-5.99, 3.45, 21.58], [-4.45, 6.66, 19.59], [-6.27, 4.51, 19.08], [-7.53, 1.0, 31.05], [-8.27, 3.1, 30.8], [-8.94, 5.32, 30.35], [-5.6, 0.78, 28.48], [-9.65, 7.48, 28.54], [-8.89, 5.38, 26.65], [-8.2, 3.2, 26.26], [-7.51, 1.03, 25.87], [-10.8, 5.6, 23.98], [-8.24, 6.59, 24.01], [-7.56, 1.04, 22.21], [-8.19, 3.21, 21.78], [-8.75, 5.34, 21.23], [-5.76, 1.15, 19.76], [-9.64, 7.19, 19.22], [-10.39, 2.92, 31.05], [-1.16, 5.02, 30.8], [-1.83, 7.25, 30.35], [-8.46, 2.71, 28.48], [-1.07, 1.71, 28.54], [-1.78, 7.3, 26.65], [-1.09, 5.13, 26.26], [-10.37, 2.95, 25.87], [-3.71, 7.49, 24.02], [-9.65, 0.82, 24.02], [-10.35, 2.95, 22.12], [-1.04, 5.12, 21.75], [-1.77, 7.29, 21.35], [-8.48, 2.61, 19.5], [-1.28, 1.62, 19.34], [-3.28, 4.84, 31.05], [-4.02, 6.94, 30.8], [-3.22, 1.48, 30.35], [-1.35, 4.63, 28.48], [-3.93, 3.63, 28.54], [-3.17, 1.53, 26.65], [-3.95, 7.05, 26.26], [-3.26, 4.87, 25.87], [-5.07, 1.76, 24.07], [-2.49, 2.75, 24.01], [-3.25, 4.86, 22.12], [-3.96, 7.03, 21.8], [-3.16, 1.53, 21.5], [-1.24, 4.62, 19.55], [-3.8, 3.25, 19.25]], "relaxed_positions_A": [[-3.36, 4.65, 7.35], [-6.08, 6.72, 7.64], [-3.27, 1.67, 7.69], [-0.94, 3.61, 7.97], [-3.58, 7.12, 8.02], [-4.69, 5.39, 9.34], [-0.77, 1.22, 9.42], [-3.35, 3.17, 9.87], [-2.2, 5.83, 9.95], [-3.34, 0.11, 10.27], [-0.87, 3.63, 10.5], [-2.04, 1.87, 11.67], [-4.58, 5.42, 11.92], [-2.21, 7.38, 12.21], [-4.55, 2.33, 12.32], [-2.17, 4.3, 12.65], [-3.23, 0.14, 12.87], [-5.88, 6.09, 14.08], [-1.95, 1.94, 14.29], [-4.56, 3.9, 14.6], [-3.39, 6.57, 14.73], [-4.51, 0.81, 15.01], [-2.07, 4.37, 15.25], [-3.22, 2.61, 16.46], [-5.81, 6.13, 16.68], [-1.9, 0.45, 16.97], [-0.73, 3.19, 17.13], [-3.35, 5.09, 17.34], [-4.32, 0.79, 17.64], [-2.07, 6.96, 18.84], [-8.35, 4.65, 7.35], [-11.07, 6.72, 7.64], [-8.26, 1.67, 7.69], [-5.92, 3.61, 7.97], [-8.56, 7.12, 8.02], [-9.67, 5.39, 9.34], [-5.76, 1.22, 9.42], [-8.34, 3.17, 9.87], [-7.19, 5.83, 9.95], [-8.33, 0.11, 10.27], [-5.85, 3.63, 10.5], [-7.03, 1.87, 11.67], [-9.57, 5.42, 11.92], [-7.19, 7.38, 12.21], [-9.54, 2.33, 12.32], [-7.15, 4.3, 12.65], [-8.21, 0.14, 12.87], [-10.87, 6.11, 14.08], [-6.94, 1.92, 14.29], [-9.53, 3.9, 14.65], [-8.36, 6.55, 14.74], [-9.49, 0.85, 15.08], [-7.06, 4.34, 15.27], [-8.2, 2.62, 16.56], [-10.78, 6.18, 16.67], [-6.91, 0.32, 17.04], [-5.72, 2.88, 16.96], [-8.39, 5.03, 17.48], [-9.4, 0.95, 17.7], [-7.27, 6.31, 19.39], [-6.08, 6.86, 31.17], [-5.35, 1.27, 30.92], [-6.02, 3.5, 30.47], [-4.15, 6.65, 28.59], [-6.73, 5.65, 28.65], [-5.97, 3.55, 26.77], [-5.27, 1.37, 26.38], [-6.05, 6.89, 25.99], [-7.9, 3.75, 24.13], [-5.31, 4.76, 24.14], [-6.09, 6.9, 22.27], [-5.28, 1.4, 21.96], [-5.93, 3.58, 21.57], [-4.44, 6.92, 19.63], [-5.8, 4.53, 18.98], [-7.47, 1.09, 31.17], [-8.21, 3.19, 30.92], [-8.88, 5.42, 30.47], [-5.53, 0.88, 28.59], [-9.59, 7.57, 28.65], [-8.83, 5.47, 26.77], [-8.14, 3.3, 26.38], [-7.44, 1.12, 25.99], [-10.76, 5.64, 24.11], [-8.2, 6.68, 24.13], [-7.47, 1.15, 22.25], [-8.1, 3.31, 21.83], [-8.74, 5.45, 21.43], [-5.64, 1.08, 19.79], [-9.63, 7.29, 19.36], [-10.33, 3.02, 31.17], [-1.1, 5.12, 30.92], [-1.77, 7.34, 30.47], [-8.39, 2.8, 28.59], [-1.01, 1.8, 28.65], [-1.72, 7.4, 26.77], [-1.03, 5.22, 26.38], [-10.3, 3.05, 25.99], [-3.66, 7.58, 24.14], [-9.57, 0.9, 24.12], [-10.27, 3.02, 22.23], [-1.01, 5.19, 21.87], [-1.69, 7.37, 21.48], [-8.27, 2.72, 19.5], [-0.96, 1.69, 19.55], [-3.22, 4.94, 31.17], [-3.96, 7.04, 30.92], [-3.16, 1.57, 30.47], [-1.28, 4.73, 28.59], [-3.87, 3.73, 28.65], [-3.11, 1.63, 26.77], [-3.89, 7.15, 26.38], [-3.19, 4.97, 25.99], [-5.04, 1.84, 24.16], [-2.44, 2.85, 24.13], [-3.21, 4.99, 22.22], [-3.9, 7.14, 21.89], [-3.08, 1.63, 21.61], [-1.17, 4.67, 19.66], [-3.39, 2.76, 18.94]], "largest_force_eV_per_A": 0.044}, "notes_on_the_results": {"warnings": ["The joined cell has rearranged, moving an atom of Al in Zr₃AlN by 1.6 Å, and another search could end elsewhere."]}, "run_times": ["structure search with the learned potential PET-MAD and D3 (120 atoms): 361 s on 16 vCPUs (AMD EPYC).", "r²SCAN+rVV10 relaxation of a slab in our DFT code, 8 runs (60 to 120 atoms): 52 to 214 s each on 16 vCPUs (AMD EPYC, Intel Xeon).", "r²SCAN+rVV10 single point of a slab in our DFT code, 8 runs (60 to 120 atoms): 50 to 305 s each on 16 vCPUs (AMD EPYC, Intel Xeon)."]}